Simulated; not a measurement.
{"formula": "BaPt5Sn3", "space_group": "Cmcm", "property": "orbital make-up of the electronic states", "method": {"name": "r²SCAN, with Löwdin's projections of the states", "program": "our DFT code", "known_error": "In our tests on 61 crystals, our DFT code and VASP agreed within 0.05 eV on a centre and 1 point on a share nine times in ten, but another choice of orbitals often changes a share by 10 to 60% of itself, and typically moves a centre by 0.1 eV, or by 0.3 for an early metal's d and 0.7 for a metal's p."}, "notes": ["Our DFT code projects the states on free atoms' orbitals, made orthogonal by Löwdin's method, and our own script averages over energy, so counts and shares are approximate.", "A shell's centre is the mean energy of the middle 80% of its filled states, over all its element's atoms, and its marks are the means around their 10% and 90% points. Its count includes its share of the bonds, so a formally empty shell has one too.", "Energies are from the Fermi level, and states are counted down to −12 eV, or −17 for Ba 5p, Sn 5s and Sn 5p. A shell may have gaps between its marks, so its centre is a mean and needn't be a level. Weight in a distant band can pull a mark far out, and the centre too.", "Densities of states are of both spins, and are converged to about 5%, except beside narrow peaks and in dips. Those at the Fermi level are averaged over about 0.1 eV, so beside a steep edge they take in its tail.", "The rest of the states lies in shells that aren't named, such as most elements' outer s, or in no orbital, as between the atoms. Most metals' empty p shells aren't projected on, so their neighbours' counts and shares take in part of that weight.", "The empty d shell of Ba is projected on for the shares, and not for the counts.", "The d shell of Ba is wide enough to take in part of the neighbours' states, so its weight at the Fermi level can be too high.", "These states are calculated without spin–orbit coupling, which would split Ba 5p, Pt 5d and Sn 5p."], "structure": {"cell": {"a": 4.208, "b": 13.735, "c": 13.549}, "sites": [["Ba", "4c", 0, 0.1709, 0.25], ["Pt", "4a", 0, 0, 0], ["Pt", "8f", 0, 0.1903, 0.5787], ["Pt", "8f", 0, 0.4685, 0.1459], ["Sn", "4c", 0, 0.9028, 0.25], ["Sn", "8f", 0, 0.3726, 0.5322]], "relaxed_in": "r²SCAN", "starting_structure": "a calculated one from the Alexandria database"}, "values": {"filled_shells": {"Ba 5p": {"electrons_per_atom": 6.0, "centre_eV": -13.68, "lower_mark_eV": -13.8, "upper_mark_eV": -13.4}, "Pt 5d": {"electrons_per_atom": 9.1, "centre_eV": -3.2, "lower_mark_eV": -5.2, "upper_mark_eV": -1.5}, "Sn 5s": {"electrons_per_atom": 1.5, "centre_eV": -8.05, "lower_mark_eV": -10.0, "upper_mark_eV": -2.2}, "Sn 5p": {"electrons_per_atom": 2.8, "centre_eV": -3.81, "lower_mark_eV": -6.6, "upper_mark_eV": -0.6}}, "states_at_the_fermi_level_per_eV_per_atom": 0.37, "mean_states_per_eV_per_atom_in_ranges_from_the_fermi_level": {"−1.5 to 0 eV": 0.55, "−0.3 to 0 eV": 0.44, "0 to 0.3 eV": 0.34, "0 to 1.5 eV": 0.34}, "shares_at_the_fermi_level_percent": {"Pt 5d": 39, "Sn 5p": 33, "Ba 5d": 10, "Sn 5s": 6, "the rest": 12}, "states_at_the_fermi_level_per_eV_per_atom_of_its_element": {"Ba 5d": 0.34, "Pt 5d": 0.26, "Sn 5s": 0.066, "Sn 5p": 0.37}}, "ground_state": {"method": "r²SCAN", "program": "our DFT code", "energy_above_hull_meV_per_atom": 44, "magnetic_order": "none"}, "notes_on_the_results": {"notes": ["Within 1.5 eV of the Fermi level the density of states, per eV and atom and averaged over about 0.1 eV, is highest (1.13) at the lower end of that range. Within 1.5 eV of the Fermi level it is lowest (0.28) at +1.10 eV."]}, "run_times": {"this_property": ["Our DFT code, r²SCAN single point with density of states, 2 runs (18 atoms, 243 k-points, 1,280-point k-mesh for the density of states): 2.5 to 3.1 min each on 16 vCPUs (Intel Xeon).", "Of these, the runs added for the analysis of the shells (methods run: r²SCAN) used 50 vCPU-minutes.", "Of these, the runs added for the analysis of the Fermi level (methods run: r²SCAN) used 41 vCPU-minutes.", "A calculation may also rest on runs that weren't added for it."]}}